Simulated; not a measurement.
{"formula": "CaCuAlSi2", "space_group": "I-4m2", "property": "relaxed structure and formation energy", "method": {"name": "r²SCAN", "program": "dft", "known_error": "On alloys and other crystals with few anions or none in our tests, it missed measured formation enthalpies by 0.05 eV per atom and volumes by 1.5% on average. Its competing phases and elements may have used any of our builds. Put on one zero, their energies agreed within 0.13 meV per atom in nine of ten, but about one magnetic run in fifty ended in another state."}, "notes": ["A learned potential took the relaxation's first steps, and DFT finished it. No distortion of lower symmetry was looked for, except any that an order of spins or orbitals brings, so the crystal may be unstable against one.", "The hull is built from a list of measured and predicted phases of these elements, in the same method. Most of those were relaxed by a learned potential and then loosely by DFT, which in a few left the potential's cell as it was.", "In our tests the cohesive energies of 22 transition metals missed by 0.4 eV per atom on average, and a compound carries its elements' errors in proportion.", "The states at the Fermi level are averaged over about 0.1 eV.", "The formation energy is relative to fcc Ca, fcc Cu, fcc Al and diamond Si.", "Our list of phases has no other structure of this formula, so none was compared."], "structure": {"cell": {"a": 4.114, "c": 10.223}, "sites": [["Ca", "2a", 0, 0, 0], ["Cu", "2c", 0, 0.5, 0.25], ["Al", "2d", 0, 0.5, 0.75], ["Si", "4e", 0, 0, 0.3846]], "relaxed_in": "r²SCAN", "before_relaxation": {"source": "a calculated one from the Alexandria database", "space_group": "I-4m2", "cell": {"a": 4.138, "c": 10.292}, "sites": [["Ca", "2a", 0, 0, 0], ["Cu", "2c", 0, 0.5, 0.25], ["Al", "2d", 0, 0.5, 0.75], ["Si", "4e", 0, 0, 0.3848]]}}, "values": {"formation_energy_eV_per_atom": -0.371, "energy_above_hull_meV_per_atom": 33, "cohesive_energy_eV_per_atom": 4.15, "band_gap_eV": 0.0, "states_at_fermi_level_per_eV_per_atom": 0.24, "unenhanced_sommerfeld_coefficient_mJ_per_K2_per_mol_of_atoms": 0.57, "density_g_per_cm3": 3.58, "volume_Å3_per_atom": 17.31, "magnetic_order": "none", "dimensions_of_bonding": 3, "is_polar": false, "nearest_neighbours_Å": {"Si–Si": 2.36, "Al–Si": 2.47, "Cu–Si": 2.47, "Ca–Si": 3.14}, "neighbours": {"Ca": "8 Si at 3.14 Å, 4 Cu at 3.28 Å and 4 Al at 3.28 Å", "Cu": "4 Si at 2.47 Å, 4 Al at 2.91 Å and 4 Ca at 3.28 Å", "Al": "4 Si at 2.47 Å, 4 Cu at 2.91 Å and 4 Ca at 3.28 Å", "Si": "1 Si at 2.36 Å, 2 Cu at 2.47 Å, 2 Al at 2.47 Å and 4 Ca at 3.14 Å"}, "lowest_mixture_of_other_formulas": [{"formula": "Ca2CuSi3", "space_group": "Fmmm", "share_of_atoms": 0.6, "formation_energy_eV_per_atom": -0.568, "structure_is_by_analogy": true}, {"formula": "CuAl2", "space_group": "Fm-3m", "share_of_atoms": 0.3, "formation_energy_eV_per_atom": -0.211, "structure_is_from": "the Materials Project"}, {"formula": "Si", "share_of_atoms": 0.1}], "energy_above_that_mixture_meV_per_atom": 33}, "notes_on_the_results": {"notes": ["No moments survive from a start with parallel spins.", "Its electrons could fill whole bands, but these overlap the next by at least 0.92 eV."]}, "run_times": {"relaxation_and_ground_state": ["The learned potential PET-MAD, first guess at the structure, which DFT may not use (5 atoms): 15 s on 4 vCPUs (Intel Xeon).", "r²SCAN single point, 4 runs (5 atoms): from 6 s (400 k-points, light settings) to 10 s (972 k-points) on 4 vCPUs (AMD EPYC), summing to 34 s.", "r²SCAN relaxation (5 atoms, 512 k-points, 5 steps): 15 s on 4 vCPUs (AMD EPYC).", "r²SCAN single point with band energies (5 atoms, 512 k-points, bands at 210 k-points): 16 s on 4 vCPUs (AMD EPYC).", "Together these used 5.3 vCPU-minutes."]}}